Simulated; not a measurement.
{"formula": "AgAuIn2S4", "space_group": "I-42m", "property": "relaxed structure and formation energy", "method": {"name": "r²SCAN+rVV10", "program": "dft", "known_error": "On compounds with a large volume per atom in our tests, it missed measured formation enthalpies by 0.06 eV per atom and volumes by 1.7% on average. Its competing phases and elements may have used one too. Put on one zero, their energies agreed within 0.13 meV per atom in nine of ten, but about one magnetic run in fifty ended in another state."}, "notes": ["A learned potential took the relaxation's first steps, and DFT finished it. No distortion of lower symmetry was looked for, except any that an order of spins or orbitals brings, so the crystal may be unstable against one.", "The values with spin–orbit coupling rest on a further run, with no atom moved. All the others leave it out.", "The hull is built from a list of measured and predicted phases of these elements, in the same method. Most of those were relaxed by a learned potential and then loosely by DFT, which in a few left the potential's cell as it was.", "In our tests the cohesive energies of 22 transition metals missed by 0.4 eV per atom on average, and a compound carries its elements' errors in proportion.", "The formation energy is relative to fcc Ag, fcc Au, fcc In and orthorhombic S₈.", "Our list of phases has no other structure of this formula, so none was compared.", "Its two gaps alone don't show whether spin–orbit coupling has inverted the bands.", "r²SCAN+rVV10 puts Cu's and Ag's filled d levels too high, so such a compound's gap is typically 0.6 to 1.1 eV too narrow, and can close."], "caution": "Some of these results are doubtful; see the notes after them.", "values": {"formation_energy_eV_per_atom": -0.448, "energy_above_hull_meV_per_atom": 94, "cohesive_energy_eV_per_atom": 3.52, "band_gap_eV": 0.13, "gap_is_direct": true, "least_direct_gap_eV": 0.13, "density_g_per_cm3": 5.74, "volume_Å3_per_atom": 23.98, "magnetic_order": "none", "formation_energy_with_spin_orbit_eV_per_atom": -0.443, "band_gap_with_spin_orbit_eV": 0.06, "least_direct_gap_with_spin_orbit_eV": 0.06, "dimensions_of_bonding": 3, "is_polar": false, "nearest_neighbours_Å": {"In–S": 2.48, "Au–S": 2.5, "Ag–S": 2.53}, "neighbours": {"Ag": "4 S at 2.53 Å [AgS₄ tetrahedron]", "Au": "4 S at 2.50 Å [AuS₄ tetrahedron, angles 105 to 112°]", "In": "4 S at 2.48 Å [InS₄ tetrahedron]", "S": "2 In at 2.48 Å, 1 Au at 2.50 Å and 1 Ag at 2.53 Å"}, "lowest_mixture_of_other_formulas": [{"formula": "AgIn5S8", "space_group": "F-43m", "share_of_atoms": 0.7, "formation_energy_eV_per_atom": -0.731, "structure_is_from": "the Materials Project"}, {"formula": "AgAuS", "space_group": "Cc", "share_of_atoms": 0.2, "formation_energy_eV_per_atom": -0.116, "structure_is_from": "our own calculations"}, {"formula": "AuS", "space_group": "C2/m", "share_of_atoms": 0.067, "formation_energy_eV_per_atom": -0.089, "structure_is_from": "our own calculations"}, {"formula": "AgAu3", "space_group": "Pm-3m", "share_of_atoms": 0.033, "formation_energy_eV_per_atom": -0.059, "structure_is_from": "the Materials Project"}], "energy_above_that_mixture_meV_per_atom": 94}, "structure": {"cell": {"a": 5.677, "c": 11.906}, "sites": [["Ag", "2a", 0, 0, 0], ["Au", "2b", 0, 0, 0.5], ["In", "4d", 0, 0.5, 0.25], ["S", "8i", 0.2477, 0.2477, 0.3729]], "relaxed_in": "r²SCAN+rVV10", "before_relaxation": {"source": "a calculated one from the Alexandria database", "space_group": "I-42m", "cell": {"a": 5.773, "c": 12.004}, "sites": [["Ag", "2a", 0, 0, 0], ["Au", "2b", 0, 0, 0.5], ["In", "4d", 0, 0.5, 0.25], ["S", "8i", 0.2475, 0.2475, 0.3733]]}}, "notes_on_the_results": {"notes": ["With a gap as narrow as this crystal's, r²SCAN+rVV10 can put the wrong valley lowest, as it does in Ge.", "Through its 4 S, Ag shares corners with 4 Au and 8 In. Through its 4 S, Au shares corners with 4 Ag and 8 In. Through its 4 S, In shares corners with 4 Ag, 4 Au and 4 In (In–S–In 108°).", "No moments survive from a start with parallel spins.", "The band gap is direct, at Γ."]}, "run_times": {"relaxation_and_ground_state": ["The learned potential PET-MAD, first guess at the structure, which DFT may not use (8 atoms): 11 s on 4 vCPUs (AMD EPYC).", "r²SCAN+rVV10 single point, 6 runs (8 atoms): from 7 s (75 k-points, light settings) to 16 s (256 k-points) on 4 vCPUs (AMD EPYC), summing to 69 s.", "r²SCAN+rVV10 relaxation (8 atoms, 5×5×5 k-mesh, 5 steps): 14 s on 4 vCPUs (AMD EPYC).", "r²SCAN+rVV10 single point with band energies, 3 runs (8 atoms, 147 k-points): from 11 s (bands at 3 k-points) to 22 s (bands at 70 k-points) on 4 vCPUs (AMD EPYC), summing to 45 s.", "r²SCAN+rVV10+SOC single point with band energies, 2 runs (8 atoms, 75 k-points): 10 s (bands at 7 k-points) and 22 s (with a search for the band edges over many further k-points) on 16 vCPUs (AMD EPYC).", "Together these used 18 vCPU-minutes."]}}